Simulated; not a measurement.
{"formula": "ZnAl2Se4", "space_group": "P-42m", "property": "refractive index and optical absorption", "method": {"name": "r²SCAN by independent particles, moved to HSE06's gap, without excitons, local fields, phonons or spin–orbit coupling", "program": "dft", "known_error": "In our tests on 54 crystals with direct gaps over 1.2 eV, it missed the refractive index measured below the gap by 3% on average, while Abbe numbers were about a quarter too high, and absorption near the edge was often only half the measured."}, "notes": ["The onsets share the error of HSE06's gap. In our tests on 150 semiconductors to which it gave 1 to 4 eV, HSE06 missed the measured gap by 0.3 eV on average, and was up to about 1 eV too narrow in ionic ones.", "The remaining notes are on the crystal's structure and ground state.", "The gap in r²SCAN is typically 20 to 30% too narrow, by our tests."], "caution": "Some of these results are doubtful; see the notes after them.", "structure": {"cell": {"a": 5.451, "c": 5.641}, "sites": [["Zn", "1a", 0, 0, 0], ["Al", "2f", 0.5, 0, 0.5], ["Se", "4n", 0.2644, 0.2644, 0.2441]], "relaxed_in": "r²SCAN", "starting_structure": "a calculated one from the Alexandria database"}, "values": {"refractive_index_at_long_wavelengths": 2.39, "electronic_permittivity": 5.7, "refractive_index_at_589_nm": 2.51, "birefringence_at_long_wavelengths": 0.012, "birefringence_at_589_nm": 0.01, "abbe_number": 15, "onset_of_direct_absorption_at_1_per_μm_eV": 3.14, "onset_above_band_gap_eV": 0.08, "onset_of_direct_absorption_at_10_per_μm_eV": 4.01, "direct_absorption_at_589_nm_per_μm": 0, "efficiency_of_an_ideal_solar_cell_0.5_μm_thick_by_direct_absorption_percent": 3.0}, "ground_state": {"method": "r²SCAN", "program": "dft", "energy_above_hull_meV_per_atom": 10, "magnetic_order": "none"}, "notes_on_the_results": {"notes": ["Every transition is moved up by 0.41 eV, which makes the least direct gap 3.09 eV, as in HSE06. That is also its band gap, to within 0.02 eV.", "The transition across r²SCAN's least direct gap, at Γ, is allowed: its Kane energy 2|p|²/m is 5.93 eV, as a mean over polarisations (8.9 across c and 0.00 along c). That is summed over the 2 transitions within about 0.03 eV of the lowest.", "Some polarisation reaches 1 per μm at 3.12 eV, and at 3.26 eV all of them do, a spread of 0.15 eV. By axis, it is first reached at 3.12 eV across c and 3.26 eV along c.", "Up to 10 eV, the mean ε₂, smoothed by 0.1 eV, has a peak of 13 at 6.0 eV.", "Sunlight (AM1.5G) offers 1.5 mA/cm² above the band gap of 3.07 eV, of which a film 500 nm thick on a mirror, with no reflection at its front, absorbs 1.2. With only the radiative loss of a perfect absorber with that gap, a film's efficiency would be 3.0%.", "Spin–orbit coupling, which is left out, narrows the band gap by 0.08 eV, and may move the onsets by as much.", "The remaining notes are on the crystal's structure and ground state.", "The crystal lies 10 meV per atom above another structure of this formula, a measured one (COD 1537366) in space group I-4."]}, "run_times": {"this_property": ["HSE06 single point with band energies (7 atoms, 54 k-points, bands at 5 k-points): 15 s on 16 vCPUs (AMD EPYC).", "r²SCAN single point with independent-particle optics (7 atoms, 5×5×5 k-mesh, 73 bands, k·p interpolation between the k-points): 26 s on 4 vCPUs (AMD EPYC).", "r²SCAN single point with independent-particle optics (7 atoms, 5×5×5 k-mesh, 1 k-point for the optics, 15 empty bands): 12 s on 4 vCPUs (AMD EPYC).", "Together these used 6.5 vCPU-minutes."]}}